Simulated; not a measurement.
{"material": "amorphous Hf₅₁Ti₄₉ oxide", "family": "amorphous high-κ oxides", "design": {"base": "Hf", "second": "Ti", "second_percent": 49, "third": null, "third_percent": 0, "fourth": null, "fourth_percent": 0, "nitrogen": 0}, "nominal_atomic_percent": {"Hf": 17.0, "O": 66.67, "Ti": 16.33}, "method": "One cell of this glass, which learned potentials quenched from the melt and DFT then relaxed. One cell's values scatter about the glass's. Springs kept the hot anions from pairing. So fast a quench leaves more disorder than a real glass has, and the composition may really crystallise or unmix. VASP then calculated the cells in r²SCAN+rVV10 at one k-point, without spin. A cell counts as relaxed if no force is over 0.15 eV/Å. A learned potential proposes how the ions follow a strain or a field, and directions in which it slides are pinned. That can leave one cell's modulus a fifth too high. The moduli are Voigt's averages, an upper bound. Neighbours are counted within 1.32 times the cation's usual distance to its three nearest anions, and their means are over the cations. The mean bond length averages each kind of bond's median. The formation energy is from the elements' crystals and molecules, whose runs had their own cutoff and k-meshes, with no correction. The electrons' responses are plain r²SCAN's. The spectrum is of independent electrons on a finer mesh, with the empty bands raised by HSE06's shift. Tauc's line is fitted where α is 30,000 to 200,000 per cm, and no gap is given where it ends well below the cells' lowest transitions. The index is at 633 nm, from ε∞ in a finite field, with that spectrum's dispersion.", "check_against_measurements": {"summary": "Against measurements on dense films and bulk glasses of oxides and oxynitrides, this method's mean error, and its root-mean-square error in a change, were: density 1% low and 5% (45 cases); Young's modulus 18% low and 21% (29 cases); index 1% high and 3% (34 cases); dielectric constant κ 3% low and 37% (76 cases); Tauc gap 13% low and 23% (31 cases, and 1 with no value). Over amorphous materials of all sorts, they were 1% high and 2% for 50 bond lengths, and 1% high and 13% for 53 coordination numbers. No formation energy or thermal conductivity was compared.", "properties": {"density": {"bar": "met", "least_change_taken_as_resolved": "12%"}, "Young's modulus": {"bar": "missed, with an error in a change of 21% (23% among films), against a bar of 11% and 64% for predicting no change", "least_change_taken_as_resolved": "26%"}, "refractive index": {"bar": "missed, with an error in a change of 4.1% among films, against a bar of 3.5% and 19% for predicting no change", "least_change_taken_as_resolved": "7%"}, "dielectric constant κ": {"bar": "missed, with an error in a change of 37% (45% among films), against a bar of 15% and 90% for predicting no change", "least_change_taken_as_resolved": "57%"}, "Tauc gap": {"bar": "missed, with an error in a change of 23%, against a bar of 9% and 39% for predicting no change", "least_change_taken_as_resolved": "26%"}, "mean bond length": {"bar": "missed, with an error in a change of 2.7% among films, against a bar of 2% and 22% for predicting no change", "least_change_taken_as_resolved": "4%"}, "mean coordination number": {"bar": "missed, with an error in a change of 13% (15% among films), against a bar of 10% and 69% for predicting no change", "least_change_taken_as_resolved": "17%"}}}, "atoms_in_the_cell": {"Hf": 17, "O": 66, "Ti": 16}, "density_g_per_cm3": 7.098, "youngs_modulus_gpa": 133.642, "mean_coordination": 6.121, "mean_bond_length_angstrom": 2.032, "formation_energy_ev_per_atom": -3.517, "static_dielectric_constant": 27.861, "refractive_index": 2.263, "tauc_gap_ev": 4.171, "bulk_modulus_gpa": 120.252, "shear_modulus_gpa": 50.823, "electronic_dielectric_constant": 4.891, "hse06_gap_between_levels_at_gamma_ev": 4.08, "failures": [], "structure_from_the_learned_potential": {"cubic_cell_side_angstrom": 10.428, "positions_angstrom": {"Hf": [[4.392, 1.813, 5.451], [2.712, 8.077, 5.156], [6.629, 4.983, 1.713], [8.185, 2.436, 0.227], [8.215, 7.696, 3.996], [0.006, 3.095, 7.614], [2.715, 1.45, 8.453], [0.655, 9.75, 7.031], [7.911, 0.691, 6.02], [6.669, 0.246, 2.607], [3.226, 0.586, 2.583], [5.755, 7.914, 10.193], [1.534, 2.883, 4.123], [7.412, 3.91, 6.236], [0.636, 0.819, 0.257], [8.014, 8.24, 7.599], [0.847, 8.086, 1.46]], "O": [[9.115, 10.006, 7.366], [7.25, 6.364, 2.936], [6.064, 5.085, 5.377], [3.424, 3.273, 7.635], [6.455, 4.654, 7.97], [4.496, 2.188, 1.415], [1.252, 7.113, 9.924], [6.545, 6.076, 10.386], [3.513, 9.207, 3.596], [2.615, 1.202, 4.443], [1.794, 7.47, 3.246], [8.655, 4.788, 0.674], [8.835, 9.661, 4.834], [4.422, 9.472, 9.296], [10.105, 9.25, 0.279], [1.076, 2.399, 9.244], [3.399, 3.537, 5.09], [1.081, 9.437, 5.023], [7.584, 1.343, 4.139], [8.664, 0.446, 2.031], [5.886, 7.636, 7.932], [2.2, 2.409, 2.22], [10.292, 1.571, 4.078], [1.137, 10.345, 2.192], [0.906, 3.881, 5.856], [3.857, 4.387, 10.088], [1.385, 5.085, 7.971], [6.472, 3.575, 10.214], [8.274, 3.884, 4.464], [0.128, 6.219, 1.891], [1.642, 4.605, 0.522], [5.045, 1.08, 3.743], [10.08, 7.711, 7.018], [4.43, 6.85, 4.311], [7.369, 7.362, 5.848], [4.563, 8.495, 5.943], [1.441, 10.12, 8.926], [1.116, 1.346, 6.966], [1.766, 6.228, 5.488], [9.78, 6.363, 4.669], [9.172, 0.9, 9.788], [6.486, 8.966, 3.72], [10.347, 4.015, 3.112], [4.778, 4.568, 2.25], [9.737, 8.51, 2.847], [3.684, 6.94, 9.402], [4.813, 7.313, 1.468], [3.871, 0.498, 6.924], [7.459, 3.061, 2.105], [8.851, 2.291, 6.672], [6.247, 2.225, 6.235], [2.28, 4.707, 3.138], [6.753, 0.894, 0.443], [7.357, 9.071, 9.338], [4.853, 1.842, 8.988], [6.589, 9.979, 6.948], [10.069, 2.518, 1.124], [2.307, 8.488, 7.236], [8.917, 3.511, 9.036], [7.092, 8.823, 1.28], [2.549, 8.866, 0.703], [4.846, 10.04, 1.615], [3.985, 5.851, 6.893], [2.829, 0.973, 0.067], [9.144, 4.892, 6.983], [8.533, 6.699, 8.825]], "Ti": [[4.978, 9.37, 7.426], [0.003, 6.073, 6.395], [10.283, 10.113, 3.704], [8.764, 2.623, 3.387], [4.916, 8.093, 3.044], [5.467, 6.623, 6.014], [2.309, 5.648, 9.52], [4.83, 0.92, 0.202], [7.872, 5.156, 9.247], [10.367, 4.408, 1.304], [8.334, 9.801, 0.32], [0.965, 5.898, 3.586], [2.597, 8.482, 9.403], [5.115, 3.687, 8.968], [2.765, 4.626, 6.48], [3.321, 3.839, 1.569]]}}, "structure_relaxed_by_dft": {"cubic_cell_side_angstrom": 10.434, "positions_angstrom": {"Hf": [[4.377, 1.829, 5.46], [2.694, 8.094, 5.152], [6.647, 4.97, 1.716], [8.203, 2.448, 0.212], [8.212, 7.701, 4.003], [0.012, 3.091, 7.608], [2.727, 1.451, 8.454], [0.652, 9.765, 7.026], [7.895, 0.699, 6.038], [6.669, 0.245, 2.622], [3.223, 0.571, 2.602], [5.756, 7.922, 10.214], [1.521, 2.877, 4.114], [7.424, 3.915, 6.249], [0.652, 0.825, 0.258], [8.018, 8.257, 7.593], [0.848, 8.096, 1.463]], "O": [[9.113, 10.023, 7.359], [7.249, 6.37, 2.931], [6.066, 5.092, 5.4], [3.45, 3.225, 7.574], [6.477, 4.661, 7.985], [4.497, 2.209, 1.435], [1.264, 7.121, 9.935], [6.573, 6.093, 10.421], [3.521, 9.21, 3.605], [2.615, 1.21, 4.459], [1.796, 7.479, 3.241], [8.664, 4.764, 0.682], [8.821, 9.659, 4.838], [4.437, 9.463, 9.311], [10.109, 9.269, 0.298], [1.08, 2.398, 9.243], [3.406, 3.561, 5.049], [1.058, 9.443, 5.021], [7.581, 1.343, 4.153], [8.688, 0.416, 2.089], [5.892, 7.637, 7.939], [2.189, 2.392, 2.21], [10.288, 1.58, 4.075], [1.14, 10.342, 2.204], [0.92, 3.875, 5.848], [3.848, 4.364, 10.048], [1.404, 5.082, 7.971], [6.474, 3.578, 10.221], [8.251, 3.902, 4.462], [0.144, 6.215, 1.879], [1.659, 4.615, 0.514], [5.05, 1.081, 3.757], [10.081, 7.723, 7.031], [4.412, 6.842, 4.333], [7.377, 7.367, 5.854], [4.548, 8.477, 5.96], [1.441, 10.13, 8.934], [1.116, 1.346, 6.966], [1.777, 6.223, 5.487], [9.794, 6.383, 4.668], [9.186, 0.898, 9.808], [6.483, 8.966, 3.727], [10.338, 4.013, 3.113], [4.766, 4.612, 2.194], [9.743, 8.494, 2.85], [3.697, 6.952, 9.415], [4.805, 7.35, 1.471], [3.879, 0.492, 6.933], [7.47, 3.051, 2.099], [8.858, 2.296, 6.67], [6.25, 2.227, 6.248], [2.259, 4.698, 3.112], [6.779, 0.899, 0.468], [7.373, 9.05, 9.355], [4.867, 1.835, 8.998], [6.59, 9.957, 6.949], [10.087, 2.512, 1.111], [2.298, 8.497, 7.23], [8.929, 3.523, 9.026], [7.078, 8.854, 1.289], [2.546, 8.901, 0.7], [4.85, 10.082, 1.618], [3.992, 5.831, 6.927], [2.846, 0.985, 0.059], [9.174, 4.884, 6.964], [8.538, 6.698, 8.811]], "Ti": [[4.97, 9.365, 7.435], [0.008, 6.09, 6.394], [10.236, 10.124, 3.678], [8.749, 2.627, 3.406], [4.918, 8.074, 3.076], [5.464, 6.621, 6.057], [2.331, 5.659, 9.509], [4.836, 0.947, 0.225], [7.879, 5.168, 9.267], [10.387, 4.4, 1.308], [8.332, 9.806, 0.322], [0.966, 5.908, 3.584], [2.592, 8.499, 9.41], [5.13, 3.676, 8.958], [2.777, 4.615, 6.457], [3.307, 3.845, 1.56]]}}, "run_times": ["melt and quench on the learned potential PET-MAD-S 1.6 (with VASP's single points, to correct its pressure), 4 runs (99 atoms): 5,381 to 6,825 s each on 4 vCPUs (AMD EPYC, Intel Xeon).", "r²SCAN+rVV10 relaxation in VASP, 6 runs (99 to 102 atoms): 677 to 2,479 s each on 16 vCPUs (AMD EPYC).", "r²SCAN response to a field in VASP, 4 runs (99 to 102 atoms): 1,191 to 2,645 s each on 16 vCPUs (AMD EPYC, Intel Xeon).", "r²SCAN+rVV10 force constants in VASP, 4 runs (99 to 102 atoms): 736 to 1,477 s each on 16 vCPUs (AMD EPYC, Intel Xeon).", "r²SCAN+rVV10 elastic constants in VASP, 5 runs (99 to 102 atoms): 1,057 to 3,482 s each on 16 vCPUs (AMD EPYC, Intel Xeon).", "HSE06 levels in VASP, 4 runs (99 to 102 atoms): 212 to 363 s each on 16 vCPUs (AMD EPYC, Intel Xeon).", "r²SCAN optical spectrum in VASP, 4 runs (99 to 102 atoms): 498 to 847 s each on 16 vCPUs (AMD EPYC, Intel Xeon).", "r²SCAN+rVV10 elastic constants in VASP, with no result: 1,306 s on 16 vCPUs (AMD EPYC).", "melt and quench on the learned potential PET-MAD-S 1.6, 2 runs (102 atoms): 5,713 to 10,326 s each on 4 vCPUs (Intel Xeon)."]}